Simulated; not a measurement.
{"formula": "CoN2Se2", "space_group": "C2/m", "property": "optical response and colour of a metal", "method": {"name": "r²SCAN+rVV10", "program": "dft", "known_error": "In our tests on 21 metals, its reflectance near 633 nm missed the measured one by 4 percentage points in the median, but by 19 to 28 in copper, TiN and AuAl₂, and in an earlier test by 38 in VN."}, "notes": ["The spectrum is that of independent particles, without local fields or spin–orbit coupling. The free electrons' damping isn't calculated, but taken as 0.1 eV. The transitions between bands are smeared by 0.1 eV, and their lifetimes, which would smooth peaks and dips, are left out.", "A reflectance is a flat surface's at normal incidence, and the colour is that of its mirror reflection in daylight. They and ε are means over polarisations. The film is free-standing and has that mean ε, and the sunlight is AM1.5G. The sphere is far smaller than the wavelength, and a value for a range is a mean over photon energy. The dip is the lowest clear local minimum from 390 to 750 nm, and its place is only rough.", "Local fields would change ε most for light polarised perpendicular to its layers.", "The lowest plasmon is taken as the first energy at which ε₁ rises through zero with an ε₂ under 2, or under 5 if that zero is sharp. The strongest peak of energy loss can lie far higher."], "structure": {"cell": {"a": 5.767, "b": 3.32, "c": 9.955, "beta": 93.82}, "sites": [["Co", "2a", 0, 0, 0], ["N", "4i", 0.0298, 0, 0.4489], ["Se", "4i", 0.3171, 0, 0.862]], "relaxed_in": "r²SCAN+rVV10", "starting_structure": "a calculated one from the Alexandria database"}, "values": {"unscreened_plasma_energy_of_free_electrons_eV": 2.02, "least_unscreened_plasma_energy_over_polarisations_eV": 0.14, "polarisation_of_plasmon_and_onset": "in the direction in which the crystal conducts best", "lowest_plasmon_eV": 0.68, "interband_onset_eV": null, "width_of_clear_window_above_plasmon_eV": 0.0, "reflectance_percent": {"450 nm": 39, "550 nm": 39, "633 nm": 38, "650 nm": 39}, "permittivity_at_633_nm": {"ε1": 4.6, "ε2": 11}, "dip_in_reflectance": {"wavelength_nm": 610, "reflectance_percent": 34}, "interband_ε2": {"0.5 eV": 5.4, "0.75 eV": 1.0, "1 eV": 6.5, "1.25 eV": 4.6, "1.5 eV": 10, "2 eV": 9.8, "3 eV": 7.1, "5 eV": 2.6}, "colour_CIELAB": {"L*": 69, "a*": -6, "b*": -2, "C*": 6}, "sunlight_absorbed_by_an_opaque_piece_percent": 64, "daylight_through_a_10_nm_film_percent": 37, "width_of_hyperbolic_range_eV": 0.2, "absorption_of_a_small_sphere_in_water_um2_per_um3": {"400 to 700 nm": 16, "700 to 1350 nm": 3.7}, "mean_interband_ε2_from_800_to_2500_nm": 5.3}, "ground_state": {"method": "r²SCAN+rVV10", "program": "dft", "energy_above_hull_meV_per_atom": 89, "magnetic_order": "none"}, "notes_on_the_results": {"notes": ["The free electrons' plasma energy is 2.02 eV (2.5 along a, 2.5 along b and 0.1 perpendicular to the ab plane). The plasmon is given for light polarised in the direction in which the crystal conducts best. With the transitions between bands, the lowest plasmon lies at 0.68 eV, where that polarisation's ε₁ rises through zero and ε₂, with the free electrons' part, is 3.1. With such a loss a zero counts only if its width is under a fifth of its energy, and this one's width is 0.08 eV, which depends on the assumed damping.", "Up to 8 eV, the mean ε₂ of the transitions between bands has local peaks of 13 at 2.3 eV, 6.9 at 4.3 eV, 3.4 at 5.9 eV and 3.1 at 7.0 eV. For light polarised in the direction in which the crystal conducts best, the ε₂ of the transitions between bands is already over 1 at 0.3 eV, the lowest energy that is looked at, so no onset is given. It is over 1 at the plasmon, so no clear window, in which it would stay under 1, opens there.", "At 633 nm, by axis, ε is 3.6 + 15i along a, 4.1 + 16i along b and 6.1 + 2.8i along c. Depending on the polarisation, the reflectance runs from 21 to 47%, a contrast of 26 points.", "Between 0.5 and 5 eV, a small sphere of it in water absorbs with its most prominent peak at 4.72 eV, where its cross-section for each volume is 92 μm² per μm³ and ε is −1.7 + 3.2i for the polarisation that absorbs most. The sphere's plasmon needs ε₁ near −3.5 and a small ε₂.", "From 0.42 eV to 0.62 eV the crystal is hyperbolic: ε₁ is negative for one polarisation and positive for another, and in both larger in size than ε₂. The loss matters least at 0.52 eV, where ε is −16 + 10i along a and 6.4 + 0.14i perpendicular to the ab plane. Its lower end is set by the negative ε₁, and just beyond it ε is −28 + 29i along a. Its upper end is set by the negative ε₁, and just beyond it ε is −4.2 + 4.4i along a."]}, "run_times": {"this_property": ["r²SCAN+rVV10 single point with independent-particle optics (5 atoms, 648 k-points, 324-point k-mesh for the optics, 64 bands, k·p interpolation between the k-points): 45 s on 4 vCPUs (AMD EPYC)."]}}